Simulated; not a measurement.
{"formula": "V4W2Ga3C3", "space_group": "C2/c", "property": "electric field gradients and quadrupole couplings", "method": {"name": "r²SCAN", "program": "dft", "known_error": "In our tests on 74 crystals, 83 quadrupole couplings of various elements lay typically 10% from the measured ones, and within 25% four times in five, though small ones can be far off."}, "notes": ["The gradients are for atoms at rest. Vzz is the tensor's principal value of largest size. A coupling is the size of eQVzz/h, for the isotope's tabulated quadrupole moment Q (Stone, IAEA, INDC(NDS)-0833, 2021). A site's number counts its element's sites in the structure's order.", "Spin–orbit coupling is left out, which can move the gradients at and beside W. In our tests it moved some heavy elements' by next to nothing, and Bi's in Bi₂Se₃ by over half.", "We haven't compared a gradient at W with measurement, so the known error doesn't cover it."], "values": {"sites": {"V1": {"Vzz_1e21_V_per_m2": 0.68, "asymmetry": 0.16, "isotope": "51V", "quadrupole_coupling_size_MHz": 0.85, "highest_NQR_line_MHz": 0.182}, "V2": {"Vzz_1e21_V_per_m2": 0.67, "asymmetry": 0.23, "isotope": "51V", "quadrupole_coupling_size_MHz": 0.844, "highest_NQR_line_MHz": 0.18}, "W": {"Vzz_1e21_V_per_m2": 7.05, "asymmetry": 0.01}, "Ga1": {"Vzz_1e21_V_per_m2": -12.3, "asymmetry": 0.01, "Vzz_axis": "at 39° to its shortest bond (to V)", "isotope": "69Ga", "quadrupole_coupling_size_MHz": 50.8, "highest_NQR_line_MHz": 25.4}, "Ga2": {"Vzz_1e21_V_per_m2": -12.3, "asymmetry": 0.02, "Vzz_axis": "at 38° to its shortest bond (to V)", "isotope": "69Ga", "quadrupole_coupling_size_MHz": 50.7, "highest_NQR_line_MHz": 25.4}, "C1": {"Vzz_1e21_V_per_m2": -0.22, "asymmetry": 0.64}, "C2": {"Vzz_1e21_V_per_m2": 0.09, "asymmetry": 0.36}}}, "structure": {"cell": {"a": 8.897, "b": 5.138, "c": 13.19, "beta": 102.99}, "sites": [["V", "8f", 0.112, 0.0833, 0.0863], ["V", "8f", 0.2213, 0.0835, 0.4137], ["W", "8f", 0.0536, 0.4165, 0.9103], ["Ga", "4e", 0, 0.9302, 0.25], ["Ga", "8f", 0.1736, 0.4096, 0.2502], ["C", "4c", 0.25, 0.25, 0], ["C", "8f", 0.0857, 0.243, 0.5]], "relaxed_in": "r²SCAN", "starting_structure": "a calculated one from the Open Quantum Materials Database"}, "ground_state": {"method": "r²SCAN", "program": "dft", "energy_above_hull_meV_per_atom": 34, "magnetic_order": "none"}, "notes_on_the_results": {"notes": ["By Löwdin's projections, Ga1's p orbital along the axis of Vzz holds 1.01 electrons, and the two across it 0.68 each on average; Ga2's p orbital along the axis of Vzz holds 1.01 electrons, and the two across it 0.68 each on average. These counts move charge from anions to cations, so they compare only between sites with like neighbours, and to about 0.03 electron. In our tests such counts followed large changes of a gradient, but not always those of about 10%.", "At V1, V2, W, C1 and C2, a coarser mesh of k-points may change the gradient by up to a quarter, or by 0.04 × 10²¹ V/m² where it is small."]}, "run_times": {"this_property": ["r²SCAN single point with electric field gradients, 2 runs (24 atoms): 24 s (297 k-points) and 43 s (676 k-points) on 16 vCPUs (AMD EPYC).", "r²SCAN single point (24 atoms, 297 k-points): 33 s on 16 vCPUs (AMD EPYC).", "Together these used 27 vCPU-minutes."]}}